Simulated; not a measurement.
{"formula": "ZrTi6Bi6", "space_group": "P6/mmm", "property": "electric field gradients and quadrupole couplings", "method": {"name": "r²SCAN", "program": "dft", "known_error": "In our tests on 74 crystals, 83 quadrupole couplings of various elements lay typically 10% from the measured ones, and within 25% four times in five, though small ones can be far off."}, "notes": ["The gradients are for atoms at rest. Vzz is the tensor's principal value of largest size. A coupling is the size of eQVzz/h, for the isotope's tabulated quadrupole moment Q (Stone, IAEA, INDC(NDS)-0833, 2021, and for Bi arXiv:2503.19488). A site's number counts its element's sites in the structure's order. The gradients are calculated with harder PAW data than usual, which can change the gradients at elements other than Bi by about a tenth.", "Spin–orbit coupling is left out, which can move the gradients at and beside Bi. In our tests it moved some heavy elements' by next to nothing, and Bi's in Bi₂Se₃ by over half."], "caution": "Some of these results are doubtful; see the notes after them.", "structure": {"cell": {"a": 5.802, "c": 9.634}, "sites": [["Zr", "1a", 0, 0, 0], ["Ti", "6i", 0.5, 0, 0.2502], ["Bi", "2c", "1/3", "2/3", 0], ["Bi", "2d", "1/3", "2/3", 0.5], ["Bi", "2e", 0, 0, 0.3109]], "relaxed_in": "r²SCAN", "starting_structure": "a guess, made by putting other elements into another crystal's structure, and relaxing or resizing it with learned potentials"}, "values": {"sites": {"Zr": {"Vzz_1e21_V_per_m2": -9.14, "asymmetry": 0.0, "isotope": "91Zr", "quadrupole_coupling_size_MHz": 38.9, "highest_NQR_line_MHz": 11.7}, "Ti": {"Vzz_1e21_V_per_m2": -4.69, "asymmetry": 0.88, "isotope": "49Ti", "quadrupole_coupling_size_MHz": 28.0, "highest_NQR_line_MHz": 5.51}, "Bi1": {"Vzz_1e21_V_per_m2": -39.6, "asymmetry": 0.0, "Vzz_axis": "along c", "isotope": "209Bi", "quadrupole_coupling_size_MHz": 404, "highest_NQR_line_MHz": 67.4}, "Bi2": {"Vzz_1e21_V_per_m2": -49.9, "asymmetry": 0.0, "Vzz_axis": "along c", "isotope": "209Bi", "quadrupole_coupling_size_MHz": 510, "highest_NQR_line_MHz": 84.9}, "Bi3": {"Vzz_1e21_V_per_m2": 12.3, "asymmetry": 0.0, "Vzz_axis": "along c (towards a neighbouring Zr)", "isotope": "209Bi", "quadrupole_coupling_size_MHz": 126, "highest_NQR_line_MHz": 21.0}}}, "ground_state": {"method": "r²SCAN", "program": "dft", "energy_above_hull_meV_per_atom": 0, "magnetic_order": "none"}, "notes_on_the_results": {"notes": ["By Löwdin's projections, Bi1's p orbital along the axis of Vzz holds 1.32 electrons, and the two across it 1.19 each on average; Bi2's p orbital along the axis of Vzz holds 1.32 electrons, and the two across it 1.11 each on average; Bi3's p orbital along the axis of Vzz holds 1.20 electrons, and the two across it 1.25 each on average. These counts move charge from anions to cations, so they compare only between sites with like neighbours, and to about 0.03 electron. In our tests such counts followed large changes of a gradient, but not always those of about 10%.", "At Zr and Ti, a coarser mesh of k-points may change the gradient by up to a quarter, or by 0.04 × 10²¹ V/m² where it is small.", "Where the asymmetry is near 1, Vzz's sign and axis say little."]}, "run_times": {"this_property": ["r²SCAN single point with electric field gradients (13 atoms, 847 k-points, 800 eV cutoff): 25 s on 16 vCPUs (AMD EPYC).", "r²SCAN single point with electric field gradients (13 atoms, 405 k-points, 800 eV cutoff): 50 s on 4 vCPUs (AMD EPYC).", "r²SCAN single point (13 atoms, 405 k-points): 22 s on 4 vCPUs (AMD EPYC).", "Together these used 11 vCPU-minutes."]}}